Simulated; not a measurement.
{"formula": "ThSe2", "space_group": "Pnma", "property": "Seebeck coefficient against doping and temperature", "of": {"carriers": "holes"}, "method": {"name": "Boltzmann equation at a constant relaxation time, on r²SCAN's bands with spin–orbit coupling and without rVV10", "program": "The DFT code and BoltzTraP2 26.3.1", "known_error": "In our tests on 18 doped crystals with gaps under 1 eV in r²SCAN, it missed 76 measured coefficients by 24 μV/K in the median, and nine in ten by under 100. Our checks add no k-points between the lines that a note describes, so a value can occasionally be off by several times what they show, above all where many bands cross near an edge, as in a supercell."}, "notes": ["Each mass is that of one parabolic band with as many holes and the same conductivity or Seebeck coefficient. Those are of the holes alone, and count the undoped crystal's own among them.", "The values without an axis are for grains of all orientations side by side.", "While one sign of carrier conducts, the coefficient depends on how the relaxation time changes with energy, and not on its length. The second set of values has scattering in proportion to the density of states, which in doped crystals missed measurements by more, nearly always falling short, and sometimes had the wrong sign.", "Doping only moves the Fermi level in the static crystal's bands, which is crude at 10²¹ per cm³. Phonon drag and polarons are left out, and whether the crystal can be so doped or so heated isn't calculated.", "The remaining notes are on the crystal's structure and ground state.", "With spin–orbit coupling a gap in r²SCAN+rVV10 is usually too narrow, so it needn't be nearer the real one than the gap without."], "caution": "Some of these results are doubtful; see the notes after them.", "values": {"net_doping_per_cm3": [1e+18, 1e+19, 1e+20, 1e+21], "seebeck_coefficient_microvolt_per_K": {"300 K": [412, 230, 117, 49], "600 K": [569, 376, 210, 88], "900 K": [413, 455, 274, 119]}, "seebeck_coefficient_with_scattering_by_density_of_states_microvolt_per_K": {"300 K": [324, 140, 37, 22], "600 K": [446, 254, 101, 43], "900 K": [275, 330, 161, 60]}, "seebeck_coefficient_by_axis_microvolt_per_K": {"a": {"300 K": [438, 257, 135, 48], "600 K": [596, 402, 227, 87], "900 K": [403, 470, 285, 119]}, "b": {"300 K": [420, 240, 125, 49], "600 K": [579, 386, 216, 88], "900 K": [460, 462, 278, 121]}, "c": {"300 K": [396, 211, 96, 48], "600 K": [541, 349, 190, 87], "900 K": [378, 435, 258, 115]}}, "conductivity_over_relaxation_time_1e18_per_ohm_m_s": {"300 K": [0.053, 0.5, 4.0, 35], "600 K": [0.042, 0.41, 3.8, 34], "900 K": [0.057, 0.37, 3.6, 32]}, "conductivity_over_relaxation_time_by_axis_1e18_per_ohm_m_s": {"a": {"300 K": [0.035, 0.35, 3.5, 36], "600 K": [0.035, 0.35, 3.6, 35], "900 K": [0.054, 0.35, 3.5, 33]}, "b": {"300 K": [0.049, 0.46, 4.0, 37], "600 K": [0.042, 0.41, 3.9, 36], "900 K": [0.056, 0.39, 3.8, 34]}, "c": {"300 K": [0.075, 0.69, 4.4, 32], "600 K": [0.049, 0.47, 4.0, 31], "900 K": [0.06, 0.39, 3.6, 29]}}, "undoped_seebeck_coefficient_microvolt_per_K": {"600 K": 69, "900 K": 47}, "undoped_seebeck_coefficient_with_scattering_by_density_of_states_microvolt_per_K": {"600 K": 88, "900 K": -62}, "undoped_seebeck_coefficient_by_axis_microvolt_per_K": {"a": {"600 K": -20, "900 K": 14}, "b": {"600 K": 189, "900 K": 130}, "c": {"600 K": 50, "900 K": 8}}, "undoped_conductivity_over_relaxation_time_1e18_per_ohm_m_s": {"600 K": 0.0017, "900 K": 0.042}, "undoped_conductivity_over_relaxation_time_by_axis_1e18_per_ohm_m_s": {"a": {"600 K": 0.0016, "900 K": 0.042}, "b": {"600 K": 0.0015, "900 K": 0.039}, "c": {"600 K": 0.0019, "900 K": 0.046}}, "undoped_carriers_of_each_sign_per_cm3": {"600 K": 2.1e+16, "900 K": 5.8e+17}, "fermi_level_below_the_valence_band_top_eV": {"300 K": [-0.05, 0.01, 0.11, 0.32], "600 K": [-0.19, -0.07, 0.07, 0.31], "900 K": [-0.34, -0.17, 0.02, 0.29]}, "conductivity_mass_in_electron_masses": {"300 K": [0.53, 0.56, 0.71, 0.81], "600 K": [0.67, 0.68, 0.74, 0.83], "900 K": [0.75, 0.76, 0.78, 0.88]}, "seebeck_mass_in_electron_masses": {"300 K": [0.53, 0.58, 0.94, 1.6], "600 K": [0.9, 0.93, 1.1, 1.5], "900 K": [1.2, 1.2, 1.3, 1.5]}, "highest_power_factor_over_relaxation_time_1e10_W_per_m_K2_s": {"300 K": 8.7, "600 K": 27, "900 K": 46}, "doping_at_that_power_factor_per_cm3": {"300 K": 7e+20, "600 K": 7e+20, "900 K": 8e+20}, "seebeck_coefficient_at_that_power_factor_microvolt_per_K": {"300 K": 57, "600 K": 107, "900 K": 135}, "with_a_coefficient_of_at_least_100_microvolt_per_K": {"highest_power_factor_over_relaxation_time_1e10_W_per_m_K2_s": {"300 K": 6.6}, "doping_at_that_power_factor_per_cm3": {"300 K": 2e+20}, "seebeck_coefficient_at_that_power_factor_microvolt_per_K": {"300 K": 100}}, "gap_of_these_bands_eV": 0.79}, "structure": {"cell": {"a": 7.599, "b": 4.428, "c": 9.077}, "sites": [["Th", "4c", 0.2518, 0.25, 0.1213], ["Se", "4c", 0.0289, 0.25, 0.8357], ["Se", "4c", 0.1405, 0.25, 0.4298]], "relaxed_in": "r²SCAN+rVV10", "starting_structure": "a measured one from the Crystallography Open Database"}, "ground_state": {"method": "r²SCAN+rVV10", "program": "dft", "energy_above_hull_meV_per_atom": 0, "magnetic_order": "none"}, "notes_on_the_results": {"notes": ["The undoped crystal's own electrons and holes change the coefficient by 10 μV/K or more up to 10¹⁸ per cm³ at 900 K, and the second set's often at heavier doping and lower temperature too. Those values hang on the gap, and on giving electrons and holes the same relaxation time. r²SCAN usually makes a gap too narrow. HSE06 gives these bands a gap of 1.03 eV.", "The bands have a gap of 0.79 eV, against a gap of 0.95 eV without spin–orbit coupling. r²SCAN puts empty f bands too low and filled ones too high, so these results would be unreliable if the narrow f bands of Th lay near a band edge, which this calculation doesn't tell.", "Within 0.3 eV of their top, the valence bands have maxima at Γ (one valley) and at Γ (one valley, 0.12 eV lower).", "The sums count the calculated bands' states within 1.2 eV of the band edges, with BoltzTraP2's limit on the Fermi function's argument (fd._FD_XMAX) set to 60. For the second set, our script finds the mean squared velocity at each energy in bins of 0.005 meV, on up to eight randomly shifted k-meshes.", "BoltzTraP2 interpolated the bands from 738 k-points that symmetry leaves distinct, and misses further points near the edges by about 1 meV. The crystal's lattice planes lie up to 9.1 Å apart, so each k-point near a band edge was put on a line of 16 across the zone, at right angles to those planes. As a check, the sums were repeated with lines of half as many, and with a Fourier series that is smoother from one line to the next, each time with other random shifts. That changes the given tables of Seebeck coefficients and conductivities by 2% or less, with a coefficient's size taken as at least 86 μV/K and at most 500.", "The undoped values hang on the gap, and the coefficient above all on the assumption that electrons and holes have the same relaxation time. At 900 K the two sets disagree even in its sign, so the bands alone don't settle it. At 600 K they hold only for a perfect crystal, since a real one's defects can outnumber so few carriers. At 300 K so few carriers cross the gap that they aren't given.", "The highest power factor is sought among the dopings of 10¹⁷ to 10²¹ per cm³ that give the coefficient the carriers' own sign, and leave the Fermi level within 0.5 eV of the gap. At 300 K its coefficient is under 100 μV/K in size, so the carriers' own conduction of heat would leave a poor thermoelectric.", "The remaining notes are on the crystal's structure and ground state.", "At its size, the gap in r²SCAN+rVV10 is typically 20 to 40% too narrow, by our tests, and can be under half the real one."]}, "run_times": {"this_property": ["r²SCAN single point, 2 runs (12 atoms): 11 s (45 k-points) and 20 s (120 k-points) on 4 vCPUs (AMD EPYC).", "r²SCAN single point with band energies (12 atoms, 72 k-points, bands at 102 k-points): 14 s on 16 vCPUs (AMD EPYC).", "r²SCAN single point with band energies (12 atoms, 72 k-points, bands at 4 k-points): 16 s on 4 vCPUs (AMD EPYC).", "r²SCAN+SOC single point with band energies, 3 runs (12 atoms, 60 k-points): from 33 s (bands at 78 k-points) to 51 s (bands at 60 k-points) on 16 vCPUs, summing to 2.1 min.", "r²SCAN+SOC single point with band energies, 3 runs (12 atoms, 60 k-points, bands at 198 k-points): 2.0 to 3.6 min each on 16 vCPUs (Intel Xeon), summing to 9.2 min.", "BoltzTraP2, band interpolation and Boltzmann transport, 3 runs (12 atoms, 8 bands): from 8 s to 14 s (both of those: 738 irreducible k-points) on 4 vCPUs, summing to 33 s.", "BoltzTraP2, band interpolation and search for valleys (12 atoms, 8 bands, 150 irreducible k-points): 2 s on 4 vCPUs (AMD EPYC).", "Together these used 3.2 vCPU-hours."]}}